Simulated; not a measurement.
{"formula": "MgIrPdAl", "space_group": "F-43m", "property": "relaxed structure and formation energy", "method": {"name": "r²SCAN", "program": "our DFT code", "known_error": "On alloys and other crystals with few anions or none in our tests, it missed measured formation enthalpies by 0.05 eV per atom and volumes by 1.5% on average. Its competing phases and elements may have used any of our builds. Put on one zero, their energies agreed within 0.13 meV per atom in nine of ten, but about one magnetic run in fifty ended in another state."}, "notes": ["A learned potential took the relaxation's first steps, and DFT finished it. No distortion of lower symmetry was looked for, except any that an order of spins or orbitals brings, so the crystal may be unstable against one.", "The values with spin–orbit coupling rest on a further run, with no atom moved. All the others leave it out. In our tests on six compounds, our DFT code and VASP differed by 0.01 eV per atom on average in the coupling's effect on the formation energy.", "The hull is built from a list of measured and predicted phases of these elements, in the same method. Most of those were relaxed by a learned potential and then loosely by DFT, which in a few left the potential's cell as it was.", "In our tests the cohesive energies of 22 transition metals missed by 0.4 eV per atom on average, and a compound carries its elements' errors in proportion.", "The states at the Fermi level are averaged over about 0.1 eV.", "The formation energy is relative to hcp Mg, fcc Ir, fcc Pd (ferromagnetic in r²SCAN, unlike the real metal; the moments lower that metal by about 10 meV per Pd atom) and fcc Al.", "Our list of phases has no other structure of this formula, so none was compared."], "structure": {"cell": {"a": 6.112}, "sites": [["Mg", "4a", 0, 0, 0], ["Ir", "4c", 0.25, 0.25, 0.25], ["Pd", "4d", 0.75, 0.75, 0.75], ["Al", "4b", 0.5, 0.5, 0.5]], "relaxed_in": "r²SCAN", "before_relaxation": {"source": "a calculated one from the Alexandria database", "space_group": "F-43m", "cell": {"a": 6.165}, "sites": [["Mg", "4a", 0, 0, 0], ["Ir", "4c", 0.25, 0.25, 0.25], ["Pd", "4d", 0.75, 0.75, 0.75], ["Al", "4b", 0.5, 0.5, 0.5]]}}, "values": {"formation_energy_eV_per_atom": -0.791, "energy_above_hull_meV_per_atom": 87, "cohesive_energy_eV_per_atom": 4.92, "band_gap_eV": 0.0, "states_at_fermi_level_per_eV_per_atom": 0.33, "unenhanced_sommerfeld_coefficient_mJ_per_K2_per_mol_of_atoms": 0.78, "density_g_per_cm3": 10.18, "volume_Å3_per_atom": 14.27, "magnetic_order": "none", "formation_energy_with_spin_orbit_eV_per_atom": -0.773, "band_gap_with_spin_orbit_eV": 0.0, "states_at_fermi_level_with_spin_orbit_per_eV_per_atom": 0.34, "dimensions_of_bonding": 3, "is_polar": false, "nearest_neighbours_Å": {"Ir–Al": 2.65, "Mg–Ir": 2.65, "Mg–Pd": 2.65}, "neighbours": {"Mg": "4 Ir at 2.65 Å, 4 Pd at 2.65 Å and 6 Al at 3.06 Å", "Ir": "4 Mg at 2.65 Å, 4 Al at 2.65 Å and 6 Pd at 3.06 Å", "Pd": "4 Mg at 2.65 Å, 4 Al at 2.65 Å and 6 Ir at 3.06 Å", "Al": "4 Ir at 2.65 Å, 4 Pd at 2.65 Å and 6 Mg at 3.06 Å"}, "lowest_mixture_of_other_formulas": [{"formula": "MgIr6Al5", "space_group": "Immm", "share_of_atoms": 0.5, "formation_energy_eV_per_atom": -0.994, "structure_is_from": "Alexandria"}, {"formula": "Mg5Pd6Al", "space_group": "Immm", "share_of_atoms": 0.5, "formation_energy_eV_per_atom": -0.761, "structure_is_from": "Alexandria"}], "energy_above_that_mixture_meV_per_atom": 87}, "notes_on_the_results": {"notes": ["No lower state came from starting with parallel spins."]}, "run_times": {"relaxation_and_ground_state": ["The learned potential PET-MAD, first guess at the structure, which DFT may not use (4 atoms): 17 s on 4 vCPUs (AMD EPYC).", "Our DFT code, r²SCAN single point, 4 runs (4 atoms): from 5 s to 8 s (both of those: 8×8×8 k-mesh, spin-polarised, light settings) on 4 vCPUs, summing to 25 s.", "Our DFT code, r²SCAN relaxation, 2 runs (4 atoms, 4 steps): 14 s (9×9×9 k-mesh) and 23 s (15×15×15 k-mesh) on 4 vCPUs (Intel Xeon).", "Our DFT code, r²SCAN single point with band energies (4 atoms, 9×9×9 k-mesh, bands at 132 k-points): 10 s on 4 vCPUs (AMD EPYC).", "Our DFT code, r²SCAN single point with density of states (4 atoms, 13×13×13 k-mesh): 13 s on 4 vCPUs (AMD EPYC).", "Our DFT code, r²SCAN+SOC single point with density of states (4 atoms, 13×13×13 k-mesh): 8 s on 16 vCPUs (AMD EPYC).", "Together these used 8.9 vCPU-minutes."]}}